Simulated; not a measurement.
{"formula": "Rb2Ca3Br8", "space_group": "C2/m", "property": "effective masses", "method": {"name": "r²SCAN+rVV10 without spin–orbit coupling or phonons, as the bare bands' conductivity masses, averaged over each edge's carriers at 300 K", "program": "The DFT code and BoltzTraP2 26.3.1", "known_error": "We have no test on bands as narrow as its holes', whose masses depend strongly on the functional, and whose real carriers often hop as small polarons, while in our tests the electrons' masses of 12 semiconductors were 8% off HSE06's."}, "notes": ["A carrier's mass is the harmonic mean over directions.", "The distance to the next band is the least at one k-point, among the states within 0.1 eV of the edge.", "Values are capped at 50 mₑ. A heavier mass is only rough, and the interpolation's noise can make it far too light.", "Coordinates of k are in the reciprocal axes of the conventional cell.", "The remaining notes are on the crystal's structure and ground state.", "The gap of a halide in r²SCAN+rVV10 is typically 25 to 35% too narrow, by our tests."], "values": {"electron_mass_mₑ": 0.42, "electron_masses_by_direction_mₑ": {"along b": 0.38, "across that direction": 0.45}, "electron_density_of_states_mass_mₑ": 0.41, "effective_density_of_conduction_states_at_300_K_per_cm3": 6.7e+18, "conduction_bottom_at": "Γ", "distance_to_the_next_conduction_band_eV": 0.41, "hole_mass_mₑ": 7.1, "hole_masses_by_direction_mₑ": {"along b": 3.3, "along c": 9.0, "normal to the bc plane": "over 50"}, "hole_density_of_states_mass_mₑ": 8.3, "effective_density_of_valence_states_at_300_K_per_cm3": 6e+20, "valence_top_at": "zone-boundary point k = (0.5, 0.5, −0.5)", "distance_to_the_next_valence_band_eV": 0.0}, "structure": {"cell": {"a": 16.316, "b": 8.558, "c": 7.377, "beta": 108.25}, "sites": [["Rb", "4i", 0.2649, 0, 0.8333], ["Ca", "2a", 0, 0, 0], ["Ca", "4h", 0, 0.2592, 0.5], ["Br", "4i", 0.1012, 0, 0.4039], ["Br", "4i", 0.3867, 0, 0.5426], ["Br", "8j", 0.103, 0.2322, 0.8949]], "relaxed_in": "r²SCAN+rVV10", "starting_structure": "a calculated one from the Alexandria database"}, "ground_state": {"method": "r²SCAN+rVV10", "program": "dft", "energy_above_hull_meV_per_atom": 30, "magnetic_order": "none"}, "notes_on_the_results": {"notes": ["Holes, whose edge lies at the zone-boundary point k = (0.5, 0.5, −0.5): 3.34 mₑ along b, 9.02 along c and 97 normal to the bc plane, with a harmonic mean of 7.13. Their density-of-states mass, with all bands and valleys, is 8.26 mₑ. At the edge's own wavevector, the next band lies 0.17 eV lower. Among the states within 0.1 eV of the edge, that vertical distance falls to zero."]}, "run_times": {"this_property": ["r²SCAN+rVV10 single point with band energies, 5 runs (13 atoms, 24 k-points): from 8 s (bands at 37 k-points) to 31 s (bands at 320 k-points) on 16 vCPUs (AMD EPYC), summing to 93 s.", "BoltzTraP2, band interpolation and Boltzmann transport (13 atoms, 8 bands, 530 irreducible k-points): 7 s on 4 vCPUs (AMD EPYC).", "Together these used 25 vCPU-minutes."]}}